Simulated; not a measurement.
{"formula": "HoPaS4", "space_group": "P2/m", "property": "refractive index and optical absorption", "method": {"name": "r²SCAN+rVV10 by independent particles, moved to HSE06's gap, without excitons, local fields, phonons or spin–orbit coupling", "program": "our DFT code", "known_error": "We have no test with 4f electrons held in the core, and in our tests on 54 other crystals with direct gaps over 1.2 eV, it missed the refractive index measured below the gap by 3% on average."}, "notes": ["The onsets share the error of HSE06's gap. In our three tests on gaps that end in an empty f level, HSE06 without spin–orbit coupling lay 0 to 1.1 eV above the measured optical gap.", "Coordinates of k are in the reciprocal axes of the conventional cell.", "The remaining notes are on the crystal's structure and ground state.", "Few compounds of Pa have been made, so a missing competing phase is likelier than usual.", "Ho is calculated as trivalent, with its 4f electrons held in the core, so their moment and levels are left out. Its PAW file is pslibrary's, regenerated with an added f projector that was set by agreement with VASP.", "The gap in r²SCAN+rVV10 is typically 20 to 30% too narrow, by our tests.", "With spin–orbit coupling a gap in r²SCAN+rVV10 is usually too narrow, so it needn't be nearer the real one than the gap without.", "The ground state's values with spin–orbit coupling are our DFT code's without it, plus the changes that VASP finds in r²SCAN, since our DFT code can't add it with our PAW files that hold 4f electrons in the core."], "caution": "Some of these results are doubtful; see the notes after them.", "values": {"refractive_index_at_long_wavelengths": 2.45, "electronic_permittivity": 6.01, "refractive_index_at_589_nm": 2.65, "refractive_index_at_589_nm_by_polarisation": {"nearly perpendicular to the bc plane": 2.42, "along b": 2.73, "at 8° from c": 2.77}, "birefringence_at_long_wavelengths": 0.292, "birefringence_at_589_nm": 0.353, "abbe_number": null, "onset_of_direct_absorption_at_1_per_μm_eV": 2.72, "onset_above_band_gap_eV": 0.32, "onset_of_direct_absorption_at_10_per_μm_eV": 3.02, "direct_absorption_at_589_nm_per_μm": 0, "efficiency_of_an_ideal_solar_cell_0.5_μm_thick_by_direct_absorption_percent": 7.8}, "structure": {"cell": {"a": 6.137, "b": 4.047, "c": 6.854, "beta": 111.04}, "sites": [["Ho", "1a", 0, 0, 0], ["Pa", "1f", 0, 0.5, 0.5], ["S", "2m", 0.2417, 0, 0.7344], ["S", "2n", 0.2362, 0.5, 0.2517]], "relaxed_in": "r²SCAN+rVV10", "starting_structure": "a calculated one from the Alexandria database"}, "ground_state": {"method": "r²SCAN+rVV10", "program": "our DFT code", "energy_above_hull_meV_per_atom": 53, "magnetic_order_without_4f_moments": "none"}, "notes_on_the_results": {"notes": ["Every transition is moved up by 0.93 eV, which makes the least direct gap 2.63 eV, as in HSE06. The band gap in HSE06 is 2.39 eV, and without phonons nothing is absorbed between the two.", "The transition across r²SCAN+rVV10's least direct gap, at the zone-boundary point k = (0, 0, 0.5), is weak: its Kane energy 2|p|²/m is 0.12 eV, as a mean over polarisations. The first transition at that point whose mean Kane energy is 1 eV or more lies 1.37 eV higher.", "Some polarisation reaches 1 per μm at 2.64 eV, and at 2.90 eV all of them do, a spread of 0.26 eV. The first polarisation lies nearly perpendicular to the bc plane and the last at 6° from c, 75° apart.", "Up to 10 eV, the mean ε₂, smoothed by 0.1 eV, has 5 peaks, of which the lowest in energy and the most prominent are 6.1 at 4.1 eV, 7.2 at 5.7 eV, 5.7 at 7.4 eV and 6.2 at 8.8 eV.", "The mean index rises by 0.2195 from 656 to 486 nm, for an Abbe number of 7.5, which doesn't count, since the crystal absorbs at or near those wavelengths.", "Sunlight (AM1.5G) offers 7.6 mA/cm² above the band gap of 2.39 eV, of which a film 500 nm thick on a mirror, with no reflection at its front, absorbs 4.1 by direct transitions. With only the radiative loss of a perfect absorber with that gap, a film's efficiency would be 7.8%.", "Local fields would lower the index and the absorption most for light polarised perpendicular to its layers. In our tests on four layered semiconductors, that index less the one within the layers was 0.2 to 0.6 too high, so a large birefringence may be half the real one, and a small one many times too small or of the wrong sign. If p, d or f levels of Pa form a band edge, spin–orbit coupling mixes them, which can brighten a weak or forbidden transition, though not one that parity forbids, and can shrink the spread between polarisations. The 4f electrons of Ho are held in the core, so every transition from or to them is missing, and the real crystal can absorb light below these onsets. r²SCAN+rVV10 misplaces the f levels of Pa, so the transitions from or to them are unreliable.", "Spin–orbit coupling, which is left out, narrows the least direct gap by an estimated 0.20 eV, and may move the onsets by as much.", "The remaining notes are on the crystal's structure and ground state.", "The ground state's band edges weren't searched for again with spin–orbit coupling, so its gap with that may be too wide."]}, "run_times": {"this_property": ["Our DFT code, HSE06 single point with band energies (6 atoms, 54 k-points, bands at 9 k-points): 2.0 min on 16 vCPUs (Intel Xeon).", "Our DFT code, r²SCAN+rVV10 single point with independent-particle optics (6 atoms, 96 k-points, 71 bands, k·p interpolation between the k-points): 1.9 min on 4 vCPUs (Intel Xeon).", "Our DFT code, r²SCAN+rVV10 single point with independent-particle optics (6 atoms, 96 k-points, 1 k-point for the optics, 29 empty bands): 27 s on 4 vCPUs (Intel Xeon).", "Together these used 42 vCPU-minutes."]}}